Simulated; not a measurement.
{"property": "core-level binding energies and their shifts (XPS)", "surface": "bare Si(100), with buckled dimers (p(2×2))", "species": "Co(CO)3(NO) (tricarbonyl(nitrosyl)cobalt), adsorbed whole. 1 of its O is bonded to 1 Si of the surface; its N is bonded to 1 Si of the surface; its Co is bonded to 1 Si of the surface; 1 of its C is bonded to 1 Si of the surface.", "structure_from": "r²SCAN+rVV10 in our DFT code relaxed it, after a search with a learned potential. It's the lowest structure found in which the adsorbate stays whole, and its reactions, which may lead lower, weren't searched for. In that functional it lies at -2.54 eV from the clean slab and the free adsorbate.", "series": ["Core levels after adsorption of compounds of Co on bare Si(100), with buckled dimers (p(2×2)), changing the ligands", "Core levels after adsorption of Co(CO)3(NO) on Si(100), changing how the surface is ended"], "slab": "The slab was cut from the bulk crystal, with 7 atomic layers and an H-capped back. The lowest 2 layers and their H are held. Here its cell has 56 Si, 16 H, Co, 3 C, 4 O and N in all, on 1.18 nm², which makes 0.85 of the added species per nm². The p(2×2) buckling stands in for the real face's closely related c(4×2).", "definition": "A binding energy is the energy that takes one electron out of that atom's core shell, with the other electrons relaxed and the nuclei held, as in the main line of an X-ray photoelectron spectrum (XPS). It counts from the clean face's vacuum level, with the substrate's own lines held where they are on the clean face, as spectra are aligned in practice. A measured spectrum counts from the sample's Fermi level, and so lies several eV lower, so it's the distances between the lines here, the substrate's included, that compare with one. A shift is this line less the other, so that a positive one is a higher binding energy. Its initial-state part is the change in the depth of the shell's Kohn–Sham level without a hole, and its final-state part is the rest, which is negative where the hole is better screened. Satellites, multiplets and vibrations are left out.", "method": "Plane-wave PAW DFT in VASP 6.6.1, in r²SCAN, HSE06 and PBEsol, all on that one structure, with a cutoff of 450 eV, real-space projectors, Gaussian smearing of 0.05 eV, a shifted 2×2 mesh, and the Coulomb kernel cut off across the vacuum. The PAW files are Si_GW, H, Co, C, O and N_GW. Each energy is the difference of two self-consistent total energies, with and without the hole (ΔSCF). The hole is spherical and has no spin, and the rest of the core is frozen. The runs have no spin. The electron leaves the slab. Our own classical correction turns the thin slab, with a hole in every cell, into a thick solid with one hole. It treats the hole as a charge in a layered dielectric (after Komsa and Pasquarello, Phys. Rev. Lett. 110, 095505, 2013), whose permittivity is the slab's own answer to a field in r²SCAN. With a hole the bands' fillings are held, with few or no empty bands, so VASP's warnings of too few bands and of their order are expected. The energy is minimised until a step gains under 3 meV, or for at most 16 steps (twice, if those still gain over 30), in PBEsol from the ground state's orbitals, and then in each other functional from the last one's. That aims at the state which grows out of the ground state, though where the hole pulls an empty level down, electrons can drift into it. HSE06 took one point of that mesh, plus r²SCAN's change from there to the whole mesh. Charges are Bader's, from critic2, and count the hole's own. They're only a rough guide to a shift, since a hole makes its atom's basin swell, and the border between two atoms of one element moves easily. So a species' gain of Bader electrons overstates what the hole draws from the slab, most of all where its atom is bonded to the surface. A bond here is a distance within about 0.4 Å of the sum of two covalent radii.", "scale": "The calculation gives only differences, so each functional is made to match one measured line of each element, which no shift depends on: Co 2p3/2 at 778.06 eV from the Fermi level in CoTe₂ (as given by Shelke et al., 2025), with HSE06 made to match r²SCAN on CoCp(CO)2 gas instead; O 1s at 539.9 eV in H2O gas (as given by Ozaki et al., 2016); N 1s at 405.52 eV in NH3 gas (as given by Jana and Herbert, 2023); C 1s at 290.84 eV in CH4 gas (as given by Wang and Chong, 2025); Si 2p3/2 at 107.1 eV in SiH4 gas (our estimate from the 107.3 eV that Ozaki et al., 2016 give for Si 2p, which we take for the doublet's centre). ", "known_errors": "Our lab check was on bare and ended faces of Si, Ge, diamond and SiC, small organic molecules on Si and Ge, and bare III–V faces. r²SCAN missed 31 measured shifts between two lines of one element in one sample by 0.12 eV on average, or 25% of their mean size (HSE06 by 0.12 eV and PBEsol by 0.14 eV), and by 0.6 at most, and had the right sign in 24 of the 25 of 0.2 eV or more. It missed 6 distances between lines of unlike elements by 0.17 eV on average, or 0.06% (HSE06 by 0.16 eV and PBEsol by 0.24 eV), and by 0.3 at most. In a change of those from one species or surface to another it missed by 0.23 eV, or 25% of the changes' mean size. That met our own marks. It had no case like this one, with such a species on this sort of substrate, so these values' errors may be larger. A transition metal's own line in a compound is less sure: r²SCAN missed 6 measured shifts of Ti, Cr, Fe and Co between gases by 0.45 eV on average, or 18% (HSE06 by 0.30 eV). The scale of Co is set in a metallic crystal, and carries over to other materials less well. On such scales r²SCAN's binding energies of gases were off from measurements by -0.1 to +0.1 eV for Sn, -1.2 to -0.3 eV for Ti, -1.1 to -0.3 eV for Cr, +0.3 to +0.4 eV for Fe and +0.2 to +0.9 eV for Co (at most 0.3%), and no other element was tested. A distance between such a line and another element's has that error too, and shifts between like compounds should be surer. On the molecules by which we chose the PAW files, r²SCAN's shifts differed on average from those of all-electron PySCF, whose whole core relaxes, by 0.04 eV for Co (5%; 2 molecules; 0.17 eV in the final-state part alone), 0.03 eV for O (2%; 8 molecules; 0.05 eV in the final-state part alone), 0.04 eV for N (1%; 8 molecules; 0.02 eV in the final-state part alone), 0.05 eV for C (1%; 10 molecules; 0.03 eV in the final-state part alone) and 0.18 eV for Si (7%; 6 molecules; 0.11 eV in the final-state part alone). In tests on a few insulators and semiconductors, a line moved by 0.03 eV on average and 0.16 at most with the holes twice as far apart, at the same coverage (21 holes, in PBEsol); by 0.03 eV on average and 0.10 at most with a thicker slab (9 holes, in PBEsol); by 0.01 eV on average and 0.08 at most with a finer k-mesh (15 holes, in PBEsol); by 0.03 eV on average and 0.13 at most with a cutoff of 600 eV and exact projectors (9 holes, in r²SCAN). No shift of a surface species from a free molecule was checked against measurements, and such a one also has the error of the face's vacuum level. The lines are for this coverage, and include the field of the species in the other cells. In three PBEsol tests outside metals, a quarter of the coverage moved a line by 0.14 to 0.37 eV, or 14 to 27% of the species' change to the vacuum level. A line also depends on its structure: bonds 0.02 Å shorter moved one molecule's Hf 4f by 0.22 eV.", "substrate": {"about": "Its own lines are of a hole on one atom near the clean slab's middle, which is only 4 Å under its outermost atoms, moved by their initial-state shifts to the mean of that element's atoms there.", "binding_energy_eV": {"Si 2p3/2": {"r²SCAN": 104.24, "HSE06": 104.29, "PBEsol": 104.34}}, "standard_deviation_of_those_atoms'_levels_in_r²SCAN_eV": {"Si": 0.17}, "electronic_permittivity_in_the_slab's_middle_in_r²SCAN": 12.4, "change_of_the_vacuum_level_from_the_clean_face's_in_r²SCAN_eV": 0.11}, "lines": [{"line": "Co 2p3/2", "atom": "Co1", "which_is": "Co in Co(CO)3(NO), bonded to 3 C and N, and to Si of the surface", "atoms_like_it_with_itself": 1, "bond_lengths_ang": {"C": [1.75, 1.78, 1.93], "N": [1.87], "surface Si": [2.42]}, "height_over_the_clean_face's_outermost_heavy_atom_ang": 1.7, "binding_energy_eV": {"r²SCAN": 785.26, "HSE06": 785.35, "PBEsol": 785.06}, "shifts": [{"from": "free Co(CO)3(NO)'s Co bonded to N and 3 C", "eV": {"r²SCAN": -2.5, "HSE06": -2.22, "PBEsol": -2.63}, "initial-state_part_in_r²SCAN_eV": -0.07, "final-state_part_in_r²SCAN_eV": -2.43}], "in_r²SCAN": {"bader_charge_without_and_with_the_hole_e": [0.58, 0.42], "species'_gain_of_bader_electrons_with_the_hole": 0.6, "correction_for_the_hole's_images_already_included_eV": 2.58}}, {"line": "O 1s", "atom": "O2", "which_is": "O in Co(CO)3(NO), bonded to N, and to Si of the surface", "atoms_like_it_with_itself": 1, "bond_lengths_ang": {"N": [1.46], "surface Si": [1.72]}, "height_over_the_clean_face's_outermost_heavy_atom_ang": 1.1, "doubt": "Its energy was slow to settle, probably as electrons drifted into a level that the hole pulls down. So every functional's value may include some or all of that transfer, and a measured line may be split, or lie higher. ", "binding_energy_eV": {"r²SCAN": 536.37, "HSE06": 536.33, "PBEsol": 536.44}, "shifts": [{"from": "free Co(CO)3(NO)'s O bonded to N", "eV": {"r²SCAN": -3.88, "HSE06": -3.63, "PBEsol": -3.96}, "initial-state_part_in_r²SCAN_eV": -2.06, "final-state_part_in_r²SCAN_eV": -1.82}], "in_r²SCAN": {"bader_charge_without_and_with_the_hole_e": [-0.97, -0.61], "species'_gain_of_bader_electrons_with_the_hole": 0.4, "correction_for_the_hole's_images_already_included_eV": 2.51}}, {"line": "N 1s", "atom": "N3", "which_is": "N in Co(CO)3(NO), bonded to O and Co, and to Si of the surface", "atoms_like_it_with_itself": 1, "bond_lengths_ang": {"O": [1.46], "Co": [1.87], "surface Si": [1.78]}, "height_over_the_clean_face's_outermost_heavy_atom_ang": 0.9, "doubt": "Its energy was slow to settle, probably as electrons drifted into a level that the hole pulls down. So every functional's value may include some or all of that transfer, and a measured line may be split, or lie higher. ", "binding_energy_eV": {"r²SCAN": 402.96, "HSE06": 402.96, "PBEsol": 403.15}, "shifts": [{"from": "free Co(CO)3(NO)'s N bonded to O and Co", "eV": {"r²SCAN": -5.56, "HSE06": -5.71, "PBEsol": -5.43}, "initial-state_part_in_r²SCAN_eV": -3.01, "final-state_part_in_r²SCAN_eV": -2.55}], "in_r²SCAN": {"bader_charge_without_and_with_the_hole_e": [-0.94, -0.87], "species'_gain_of_bader_electrons_with_the_hole": 0.46, "correction_for_the_hole's_images_already_included_eV": 2.5}}, {"line": "C 1s", "atom": "C4", "which_is": "C in Co(CO)3(NO), bonded to O and Co, and to Si of the surface", "atoms_like_it_with_itself": 1, "bond_lengths_ang": {"O": [1.18], "Co": [1.93], "surface Si": [1.99]}, "height_over_the_clean_face's_outermost_heavy_atom_ang": 1.3, "doubt": "Its energy was slow to settle, probably as electrons drifted into a level that the hole pulls down. So every functional's value may include some or all of that transfer, and a measured line may be split, or lie higher. ", "binding_energy_eV": {"r²SCAN": 291.17, "HSE06": 291.48, "PBEsol": 291.17}, "shifts": [{"from": "free Co(CO)3(NO)'s C bonded to O and Co", "eV": {"r²SCAN": -2.7, "HSE06": -2.8, "PBEsol": -2.68}, "initial-state_part_in_r²SCAN_eV": 0.05, "final-state_part_in_r²SCAN_eV": -2.75}], "in_r²SCAN": {"bader_charge_without_and_with_the_hole_e": [0.48, -0.14], "species'_gain_of_bader_electrons_with_the_hole": 0.57, "correction_for_the_hole's_images_already_included_eV": 2.54}}, {"line": "O 1s", "atom": "O5", "which_is": "O in Co(CO)3(NO), bonded to C", "atoms_like_it_with_itself": 1, "bond_lengths_ang": {"C": [1.18]}, "height_over_the_clean_face's_outermost_heavy_atom_ang": 1.9, "doubt": "Its energy was slow to settle, probably as electrons drifted into a level that the hole pulls down. So every functional's value may include some or all of that transfer, and a measured line may be split, or lie higher. ", "binding_energy_eV": {"r²SCAN": 536.74, "HSE06": 536.76, "PBEsol": 536.7}, "shifts": [{"from": "free Co(CO)3(NO)'s O bonded to C", "eV": {"r²SCAN": -3.35, "HSE06": -3.37, "PBEsol": -3.38}, "initial-state_part_in_r²SCAN_eV": -0.74, "final-state_part_in_r²SCAN_eV": -2.61}], "in_r²SCAN": {"bader_charge_without_and_with_the_hole_e": [-1.12, -0.71], "species'_gain_of_bader_electrons_with_the_hole": 0.54, "correction_for_the_hole's_images_already_included_eV": 2.6}}, {"line": "O 1s", "atom": "O6", "which_is": "O in Co(CO)3(NO), bonded to C", "atoms_like_it_with_itself": 2, "bond_lengths_ang": {"C": [1.15]}, "height_over_the_clean_face's_outermost_heavy_atom_ang": 2.5, "doubt": "Its energy was slow to settle, probably as electrons drifted into a level that the hole pulls down. So every functional's value may include some or all of that transfer, and a measured line may be split, or lie higher. ", "binding_energy_eV": {"r²SCAN": 537.87, "HSE06": 538.04, "PBEsol": 537.78}, "shifts": [{"from": "free Co(CO)3(NO)'s O bonded to C", "eV": {"r²SCAN": -2.21, "HSE06": -2.1, "PBEsol": -2.31}, "initial-state_part_in_r²SCAN_eV": -0.08, "final-state_part_in_r²SCAN_eV": -2.13}], "in_r²SCAN": {"bader_charge_without_and_with_the_hole_e": [-1.14, -0.69], "species'_gain_of_bader_electrons_with_the_hole": 0.48, "range_of_the_like_atoms'_initial-state_shifts_from_this_one_eV": [0.0, 0.38], "correction_for_the_hole's_images_already_included_eV": 2.67}}, {"line": "C 1s", "atom": "C7", "which_is": "C in Co(CO)3(NO), bonded to O and Co", "atoms_like_it_with_itself": 2, "bond_lengths_ang": {"O": [1.15], "Co": [1.75]}, "height_over_the_clean_face's_outermost_heavy_atom_ang": 2.2, "doubt": "Its energy was slow to settle, probably as electrons drifted into a level that the hole pulls down. So every functional's value may include some or all of that transfer, and a measured line may be split, or lie higher. ", "binding_energy_eV": {"r²SCAN": 291.6, "HSE06": 292.15, "PBEsol": 291.5}, "shifts": [{"from": "free Co(CO)3(NO)'s C bonded to O and Co", "eV": {"r²SCAN": -2.27, "HSE06": -2.13, "PBEsol": -2.35}, "initial-state_part_in_r²SCAN_eV": 0.1, "final-state_part_in_r²SCAN_eV": -2.37}], "in_r²SCAN": {"bader_charge_without_and_with_the_hole_e": [0.96, 0.34], "species'_gain_of_bader_electrons_with_the_hole": 0.55, "range_of_the_like_atoms'_initial-state_shifts_from_this_one_eV": [0.0, 0.11], "correction_for_the_hole's_images_already_included_eV": 2.6}}, {"line": "Si 2p3/2", "atom": "Si8", "which_is": "surface Si bonded to 3 Si, and to O of the species", "atoms_like_it_with_itself": 1, "bond_lengths_ang": {"Si": [2.32, 2.38, 2.42], "species O": [1.72]}, "height_over_the_clean_face's_outermost_heavy_atom_ang": -0.3, "binding_energy_eV": {"r²SCAN": 104.97, "HSE06": 105.06, "PBEsol": 104.99}, "shifts": [{"from": "the substrate's own line", "eV": {"r²SCAN": 0.73, "HSE06": 0.77, "PBEsol": 0.65}, "initial-state_part_in_r²SCAN_eV": 0.58, "final-state_part_in_r²SCAN_eV": 0.15}], "in_r²SCAN": {"bader_charge_without_and_with_the_hole_e": [0.76, -0.29], "correction_for_the_hole's_images_already_included_eV": 2.4}}, {"line": "Si 2p3/2", "atom": "Si9", "which_is": "surface Si bonded to 3 Si, and to N of the species", "atoms_like_it_with_itself": 1, "bond_lengths_ang": {"Si": [2.31, 2.35, 2.46], "species N": [1.78]}, "height_over_the_clean_face's_outermost_heavy_atom_ang": -0.4, "binding_energy_eV": {"r²SCAN": 104.62, "HSE06": 104.72, "PBEsol": 104.66}, "shifts": [{"from": "the substrate's own line", "eV": {"r²SCAN": 0.37, "HSE06": 0.43, "PBEsol": 0.32}, "initial-state_part_in_r²SCAN_eV": 0.34, "final-state_part_in_r²SCAN_eV": 0.03}], "in_r²SCAN": {"bader_charge_without_and_with_the_hole_e": [0.81, -0.25], "correction_for_the_hole's_images_already_included_eV": 2.4}}, {"line": "Si 2p3/2", "atom": "Si10", "which_is": "surface Si bonded to 3 Si, and to Co of the species", "atoms_like_it_with_itself": 1, "bond_lengths_ang": {"Si": [2.33, 2.35, 2.37], "species Co": [2.42]}, "height_over_the_clean_face's_outermost_heavy_atom_ang": -0.3, "binding_energy_eV": {"r²SCAN": 104.03, "HSE06": 104.06, "PBEsol": 104.2}, "shifts": [{"from": "the substrate's own line", "eV": {"r²SCAN": -0.22, "HSE06": -0.24, "PBEsol": -0.14}, "initial-state_part_in_r²SCAN_eV": -0.11, "final-state_part_in_r²SCAN_eV": -0.11}], "in_r²SCAN": {"bader_charge_without_and_with_the_hole_e": [0.11, -1.18], "correction_for_the_hole's_images_already_included_eV": 2.44}}, {"line": "Si 2p3/2", "atom": "Si11", "which_is": "surface Si bonded to 3 Si, and to C of the species", "atoms_like_it_with_itself": 1, "bond_lengths_ang": {"Si": [2.33, 2.36, 2.38], "species C": [1.99]}, "height_over_the_clean_face's_outermost_heavy_atom_ang": -0.4, "binding_energy_eV": {"r²SCAN": 104.58, "HSE06": 104.65, "PBEsol": 104.65}, "shifts": [{"from": "the substrate's own line", "eV": {"r²SCAN": 0.33, "HSE06": 0.36, "PBEsol": 0.31}, "initial-state_part_in_r²SCAN_eV": 0.33, "final-state_part_in_r²SCAN_eV": 0.0}], "in_r²SCAN": {"bader_charge_without_and_with_the_hole_e": [0.49, -0.8], "correction_for_the_hole's_images_already_included_eV": 2.41}}], "agreement_of_the_functionals": {"shifts_whose_sign_they_agree_on": 11, "shifts_whose_sign_they_disagree_on": 0, "their_mean_span": "0.18 eV, or 8% of the shifts' mean size"}, "clean_face's_top_atoms'_binding_energies_in_r²SCAN_eV": ["Si bonded to 3 Si, 0.0 Å deep: 103.74", "Si bonded to 4 Si, 1.5 Å deep: 104.27", "Si bonded to 3 Si, 0.7 Å deep: 104.46"], "structure": {"about": "In Å, with z along the outward normal. The atoms with lines are numbered, and the rest of the species and the slab's nearest atoms follow.", "cell_ang": [[10.872, 0.0, 0.0], [0.0, 10.872, 0.0], [0.0, 0.0, 24.0]], "atoms": ["Co1 0.00 0.00 0.00", "O2 2.73 -0.78 -0.62", "N3 1.31 -1.07 -0.80", "C4 0.50 1.82 -0.41", "O5 0.22 2.80 0.19", "O6 -2.70 0.72 0.75", "C7 -1.63 0.44 0.44", "Si8 3.12 0.06 -2.07", "Si9 0.73 -2.07 -2.15", "Si10 -1.14 -0.64 -2.03", "Si11 1.49 1.79 -2.13", "C 0.81 0.10 1.58", "O 1.29 0.13 2.61", "Si 2.43 -1.53 -3.61", "Si -0.26 0.99 -3.45", "Si 2.42 3.71 -3.15", "Si -2.97 -1.71 -3.09", "Si 5.07 1.13 -3.03", "Si -0.20 -4.17 -3.03", "Si 1.05 -0.24 -4.94", "Si 3.77 2.37 -4.61", "Si -1.59 -2.93 -4.59"]}, "run_times": ["the ground state of a slab in VASP, in PBEsol and then r²SCAN, with its answer to a field (81 atoms): 633 s on 16 vCPUs (AMD EPYC).", "the ground state of a slab in VASP, in PBEsol and then r²SCAN and then HSE06 (81 atoms): 696 s on 16 vCPUs (Intel Xeon).", "a core hole of a slab in VASP, in PBEsol and then r²SCAN, 11 runs (81 atoms): 229 to 435 s each on 16 vCPUs (AMD EPYC, Intel Xeon).", "a core hole of a slab in VASP, in PBEsol and then r²SCAN and then HSE06, 11 runs (81 atoms): 335 to 710 s each on 16 vCPUs (AMD EPYC, Intel Xeon)."]}